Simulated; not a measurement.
{"series": "XPS lines: the passivants of one O vacancy (at O123, a vacancy of O) in a stack of amorphous SiO₂ on amorphous InGaZnO₄, by the passivant", "what_changes": "the passivant. The atom with the hole differs too, as each member says", "about": "These values are gathered from the members' own records, and the series may have further members that aren't given here. A pair of members is compared in the methods that have both. The methods disagree on it if two put it in opposite orders, each by more than any stated margin, and it's otherwise too close to tell if one is within that margin. Signs are counted likewise. A percentage is null where the mean size is within the margin. Agreement between methods doesn't show that they're right.", "quantities": [{"quantity": "the change that the defect makes in an atom's Ga 2p binding energy, in eV, with the defect in charge 0", "methods_and_checks": ["XPS binding energies by ΔSCF in VASP 6.6.1, with plane waves to 420 eV and PAW potentials, in the screened hybrid HSE06, the meta-GGA r²SCAN and the GGA PBEsol, each self-consistent. A binding energy is the total energy with one core electron taken from one atom, less the ground state's, with the atoms held. The valence electrons relax about the hole. The hole is spherical and has no spin, and the other core electrons are frozen, so there are no multiplets, spin–orbit splittings, satellites or widths. The structures were relaxed beforehand in our DFT code's HSE06. The runs have the one k-point (¼, ¼, ¼). The electron leaves the cell, and the hole's periodic images are removed by this study's own solution of Komsa and Pasquarello's model, with the layers' calculated optical permittivities. That leaves a lone hole at its nearest interface, with the thick layer on each side going on for ever, and with any layer of under 8.5 Å between them as it is. No layer has free carriers. The defect has the lowest form that a search found near its site, from starts that were built by rule or proposed by learned potentials. It's named as it was built, and its bonds show what it became. Only a few of the added and near atoms have a hole. Most near ones were picked for a bond to an added atom or for the largest change of their potential in our DFT code, so they aren't typical. Each charge has the spin that a search for lower electronic states found in our DFT code, and keeps it with the hole. Of the charges that stayed at the defect, those given are up to three that HSE06 has lowest as the Fermi level crosses the upper half of the gap of amorphous InGaZnO₄, with the one at its top, and the neutral one of a bare O vacancy. None under −4 was tried, and those over +4 only for some impurities and added protons. The defect's own images are removed by that model too, with static permittivities, and its cell is lined up with the clean stack at the far atoms. Each binding energy is calculated as a difference from the same line in a gas. A shift uses no measured value. The valence edge of amorphous InGaZnO₄ is its bulk's, at the layer's middle in the clean stack, in each functional's own bands, and a crystal's includes spin–orbit coupling. Its distance from this cell's last filled level is our DFT code's, with r²SCAN's for PBEsol. A measurement from the Fermi level is higher by that level's height over the edge. Against measurements, this study's HSE06 values (r²SCAN's at metals) were off on average by 0.32 eV (28.4%) in 55 shifts of atoms at interfaces or defects (with the right sign in 50 of the 51 of 0.3 eV or more), 0.33 eV (12.1%) in 16 shifts between layers (with the right sign in 16 of the 16 of 0.3 eV or more) and 0.42 eV (42% of a typical shift of 1 eV) in 38 lines counted from another element's or from a metal's Fermi level. Our marks are 25% with nine right signs in ten for each of the first two groups, and 0.5 eV for the third. By those, the first misses. Without GeO₂'s values, whose miss led us to change Ge's PAW file, the first group was 0.29 eV (26.6%) off, and the first misses. 49 more measured values have no calculated one. A measured peak's assignment to a bonding is itself often inferred, and some were measured on another shell, as Ga's and Ge's 3d. Of the shifts in the first two groups, Ga's 6 were 0.39 eV (55%) off, too small. As a test of the frozen core, HSE06's shifts between gas molecules were set against all-electron ΔSCF in PySCF: Ga 2p was, on average over 2 shifts, 0.08 eV (5%) too large. Each value is one atom's, in one small model, and atoms of one bonding differ by a few tenths of an eV in a glass. The core is frozen but for the hole."], "members": [{"member": "a vacancy of O, with 2 N in place of 2 O beside it (built at O123, O202 and O243), 1.0 Å into the amorphous InGaZnO₄ from interface 1: Ga14, 3.4 Å from the defect's centre, with bonds to four O", "note": "With the defect in charge 0, 6 bonds beyond the defect's own atoms have formed or broken, so the changes include a rearrangement of the stack."}, {"member": "a vacancy of O, with N (built at O123), 1.3 Å into the amorphous InGaZnO₄ from interface 1: Ga14, bonded to the added N, with bonds to three O and one N", "HSE06": -0.04, "r²SCAN": -0.06}]}, {"quantity": "the change that the defect makes in an atom's O 1s binding energy, in eV, with the defect in charge 0", "methods_and_checks": ["XPS binding energies by ΔSCF in VASP 6.6.1, with plane waves to 420 eV and PAW potentials, in the screened hybrid HSE06, the meta-GGA r²SCAN and the GGA PBEsol, each self-consistent. A binding energy is the total energy with one core electron taken from one atom, less the ground state's, with the atoms held. The valence electrons relax about the hole. The hole is spherical and has no spin, and the other core electrons are frozen, so there are no multiplets, spin–orbit splittings, satellites or widths. The structures were relaxed beforehand in our DFT code's HSE06. The runs have the one k-point (¼, ¼, ¼). The electron leaves the cell, and the hole's periodic images are removed by this study's own solution of Komsa and Pasquarello's model, with the layers' calculated optical permittivities. That leaves a lone hole at its nearest interface, with the thick layer on each side going on for ever, and with any layer of under 8.5 Å between them as it is. No layer has free carriers. The defect has the lowest form that a search found near its site, from starts that were built by rule or proposed by learned potentials. It's named as it was built, and its bonds show what it became. Only a few of the added and near atoms have a hole. Most near ones were picked for a bond to an added atom or for the largest change of their potential in our DFT code, so they aren't typical. Each charge has the spin that a search for lower electronic states found in our DFT code, and keeps it with the hole. Of the charges that stayed at the defect, those given are up to three that HSE06 has lowest as the Fermi level crosses the upper half of the gap of amorphous InGaZnO₄, with the one at its top, and the neutral one of a bare O vacancy. None under −4 was tried, and those over +4 only for some impurities and added protons. The defect's own images are removed by that model too, with static permittivities, and its cell is lined up with the clean stack at the far atoms. Each binding energy is calculated as a difference from the same line in a gas, and put on an absolute scale by the measured O 1s at 539.9 eV in H₂O (as given in Huang, J. Chem. Theory Comput., 20, 7990, 2024). A shift uses no measured value. The valence edge of amorphous InGaZnO₄ is its bulk's, at the layer's middle in the clean stack, in each functional's own bands, and a crystal's includes spin–orbit coupling. Its distance from this cell's last filled level is our DFT code's, with r²SCAN's for PBEsol. A measurement from the Fermi level is higher by that level's height over the edge. Against measurements, this study's HSE06 values (r²SCAN's at metals) were off on average by 0.32 eV (28.4%) in 55 shifts of atoms at interfaces or defects (with the right sign in 50 of the 51 of 0.3 eV or more), 0.33 eV (12.1%) in 16 shifts between layers (with the right sign in 16 of the 16 of 0.3 eV or more) and 0.42 eV (42% of a typical shift of 1 eV) in 38 lines counted from another element's or from a metal's Fermi level. Our marks are 25% with nine right signs in ten for each of the first two groups, and 0.5 eV for the third. By those, the first misses. Without GeO₂'s values, whose miss led us to change Ge's PAW file, the first group was 0.29 eV (26.6%) off, and the first misses. 49 more measured values have no calculated one. A measured peak's assignment to a bonding is itself often inferred, and some were measured on another shell, as Ga's and Ge's 3d. Of the shifts in the first two groups, O's 12 were 0.50 eV (32.1%) off. As a test of the frozen core, HSE06's shifts between gas molecules were set against all-electron ΔSCF in PySCF: O 1s was, on average over 15 shifts, 0.02 eV (1%) off. Each value is one atom's, in one small model, and atoms of one bonding differ by a few tenths of an eV in a glass. The core is frozen but for the hole."], "members": [{"member": "a vacancy of O, with 2 N in place of 2 O beside it (built at O123, O202 and O243), 1.0 Å into the amorphous InGaZnO₄ from interface 1: O61, 2.9 Å from the defect's centre, with bonds to two Ga", "note": "With the defect in charge 0, 6 bonds beyond the defect's own atoms have formed or broken, so the changes include a rearrangement of the stack."}, {"member": "a vacancy of O, with N (built at O123), 1.3 Å into the amorphous InGaZnO₄ from interface 1: O202, 2.9 Å from the defect's centre, with bonds to two In and one Si", "HSE06": -0.25, "r²SCAN": -0.25, "PBEsol": -0.28}]}, {"quantity": "the change that the defect makes in an atom's Ga 2p binding energy, in eV, with the defect in charge +5", "methods_and_checks": ["XPS binding energies by ΔSCF in VASP 6.6.1, with plane waves to 420 eV and PAW potentials, in the screened hybrid HSE06, the meta-GGA r²SCAN and the GGA PBEsol, each self-consistent. A binding energy is the total energy with one core electron taken from one atom, less the ground state's, with the atoms held. The valence electrons relax about the hole. The hole is spherical and has no spin, and the other core electrons are frozen, so there are no multiplets, spin–orbit splittings, satellites or widths. The structures were relaxed beforehand in our DFT code's HSE06. The runs have the one k-point (¼, ¼, ¼). The electron leaves the cell, and the hole's periodic images are removed by this study's own solution of Komsa and Pasquarello's model, with the layers' calculated optical permittivities. That leaves a lone hole at its nearest interface, with the thick layer on each side going on for ever, and with any layer of under 8.5 Å between them as it is. No layer has free carriers. The defect has the lowest form that a search found near its site, from starts that were built by rule or proposed by learned potentials. It's named as it was built, and its bonds show what it became. Only a few of the added and near atoms have a hole. Most near ones were picked for a bond to an added atom or for the largest change of their potential in our DFT code, so they aren't typical. Each charge has the spin that a search for lower electronic states found in our DFT code, and keeps it with the hole. Of the charges that stayed at the defect, those given are up to three that HSE06 has lowest as the Fermi level crosses the upper half of the gap of amorphous InGaZnO₄, with the one at its top, and the neutral one of a bare O vacancy. None under −4 was tried, and those over +4 only for some impurities and added protons. The defect's own images are removed by that model too, with static permittivities, and its cell is lined up with the clean stack at the far atoms. Each binding energy is calculated as a difference from the same line in a gas. A shift uses no measured value. The valence edge of amorphous InGaZnO₄ is its bulk's, at the layer's middle in the clean stack, in each functional's own bands, and a crystal's includes spin–orbit coupling. Its distance from this cell's last filled level is our DFT code's, with r²SCAN's for PBEsol. A measurement from the Fermi level is higher by that level's height over the edge. Against measurements, this study's HSE06 values (r²SCAN's at metals) were off on average by 0.32 eV (28.4%) in 55 shifts of atoms at interfaces or defects (with the right sign in 50 of the 51 of 0.3 eV or more), 0.33 eV (12.1%) in 16 shifts between layers (with the right sign in 16 of the 16 of 0.3 eV or more) and 0.42 eV (42% of a typical shift of 1 eV) in 38 lines counted from another element's or from a metal's Fermi level. Our marks are 25% with nine right signs in ten for each of the first two groups, and 0.5 eV for the third. By those, the first misses. Without GeO₂'s values, whose miss led us to change Ge's PAW file, the first group was 0.29 eV (26.6%) off, and the first misses. 49 more measured values have no calculated one. A measured peak's assignment to a bonding is itself often inferred, and some were measured on another shell, as Ga's and Ge's 3d. Of the shifts in the first two groups, Ga's 6 were 0.39 eV (55%) off, too small. As a test of the frozen core, HSE06's shifts between gas molecules were set against all-electron ΔSCF in PySCF: Ga 2p was, on average over 2 shifts, 0.08 eV (5%) too large. Each value is one atom's, in one small model, and atoms of one bonding differ by a few tenths of an eV in a glass. The core is frozen but for the hole."], "members": [{"member": "a vacancy of O, with 2 N in place of 2 O beside it (built at O123, O202 and O243), 1.4 Å into the amorphous InGaZnO₄ from interface 1: Ga14, 2.8 Å from the defect's centre, with bonds to four O", "note": "With the defect in charge +5, the defect has rebonded, and left the site at which it was built; N246 lies 2.3 Å from the site of O202, on which it was put; 26 bonds beyond the defect's own atoms have formed or broken, so the changes include a rearrangement of the stack; the far atoms' levels scatter by up to 0.32 eV about the model of its charge (32% of a shift of 1 eV), so the correction and line-up that all its values share are less sure."}, {"member": "a vacancy of O, with N (built at O123), 0.5 Å into the amorphous InGaZnO₄ from interface 1: Ga14, 4.8 Å from the defect's centre, with bonds to four O", "note": "With the defect in charge +5, the passivant has left the vacancy's neighbours, and bonds only to O202 and O176; In30 lies 2.0 Å from its own site in the clean stack; Ga14 lies 1.3 Å from its own site in the clean stack; O202 lies 2.1 Å from its own site in the clean stack; N246 lies 2.5 Å from the site of O123, on which it was put; 39 bonds beyond the defect's own atoms have formed or broken, so the changes include a rearrangement of the stack; the far atoms' levels scatter by up to 0.34 eV about the model of its charge (34% of a shift of 1 eV), so the correction and line-up that all its values share are less sure. "}]}]}